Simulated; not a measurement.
{"formula": "BP", "space_group": "P6_3mc", "property": "point defect", "of": {"defect": "interstitial H"}, "method": {"name": "HSE06 supercell at one k-point, with the atoms held where r²SCAN left them after a search in PBEsol, and corrected for its size", "program": "VASP 6.6.1, with our DFT code for the band gap and the permittivities, our DFT code for the step to the valence-band top, and pydefect 0.10.1 for the correction", "known_error": "Hydrogen's levels were 0.09 eV from measured ones on average in eight semiconductors. Any check of this hybrid's levels against measurement, here or in the notes, used r²SCAN's step from the supercell's highest filled level to the valence-band top. None was repeated with the hybrid's own step, which is used here. That step is calculated in our DFT code, and is taken to be the same in VASP."}, "notes": ["Charges from +1 to −1 were calculated, in a supercell of 72 atoms whose images lie 9.6 Å apart. There, at one mean-value k-point, away from Γ, VASP relaxed twelve defect structures with PBEsol, and then, with r²SCAN, the best at each charge that the defect held. A relaxation stops, often at its first step in the second functional, once it is predicted to gain under 4 meV more in the first or 8 meV in the second, and that gain is counted. One that runs out of steps may have up to 50 meV left. The size correction (after Kumagai and Oba) uses a static permittivity of 8.6 to 9.1 by axis.", "Only the nearest neighbours are listed, so longer bonds may be left out.", "The remaining notes are on the crystal's structure and ground state.", "A real form can lie above another if it is made at high pressure or temperature. DFT can also misrank two forms, as r²SCAN puts rutile above anatase, and hcp Co above bcc.", "The gap in r²SCAN is typically 20 to 30% too narrow, by our tests."], "values": {"host_band_gap_eV": 1.71, "stable_charges": [1, -1], "further_charges_may_be_stable": true, "transition_levels": [{"charges": "+1/-1", "above_valence_band_eV": 0.68, "below_conduction_band_eV": 1.03}]}, "structure": {"cell": {"a": 3.191, "c": 5.295}, "sites": [["B", "2b", "1/3", "2/3", 0], ["P", "2b", "1/3", "2/3", 0.3742]], "relaxed_in": "r²SCAN", "starting_structure": "a calculated one from the Materials Project"}, "ground_state": {"method": "r²SCAN", "program": "our DFT code", "energy_above_hull_meV_per_atom": 14, "magnetic_order": "none"}, "notes_on_the_results": {"notes": ["VASP then ran HSE06 on four of the defect's structures and on the perfect cell, with the atoms held. Those are the states that were stable in r²SCAN or might become so, and the hybrid hasn't tested any other charge. The valence-band top is the perfect cell's highest level, moved by HSE06's own step from its k-point to the true top, and the gap of 1.7 eV is HSE06's by our DFT code. The step from the perfect cell's highest filled level to the valence-band top is 0.58 eV, by two HSE06 runs in our DFT code on r²SCAN's structures: the perfect supercell at its one k-point, and the crystal's own cell on a k-mesh. Having only one k-point shifts that level, usually downwards through the exact exchange, and counting the step from it cancels that error.", "As the Fermi level rises through the gap, the defect's charge goes from +1 to −1. (+1/−1) lies 0.68 eV above the valence-band top and 1.03 eV below the conduction-band bottom. It takes more than one electron at once, but there the charge 0 lies 0.01 eV higher, so near that a negative U isn't shown.", "Counting from the valence-band top, the study from r²SCAN's energies, in the same gap, has (+1/−1) at 0.75 eV.", "At a charge of +1, it has 1 B at 1.25 Å. At a charge of −1, it has 3 P at 1.95 to 1.99 Å and 4 B at 2.15 to 2.38 Å.", "The remaining notes are on the crystal's structure and ground state.", "The crystal lies 14 meV per atom above another structure of this formula, a measured one (COD 9008835) in space group F-43m."]}, "run_times": {"this_property": ["Our DFT code, r²SCAN single point (4 atoms, 245 k-points): 3 s on 4 vCPUs (Intel Xeon 6975P-C).", "Our DFT code, HSE06 single point with band energies (4 atoms, 405 k-points, bands at 1 k-point): 20 s on 16 vCPUs (Intel Xeon).", "Our DFT code, r²SCAN single point with band energies (4 atoms, 486 k-points, bands at 4 k-points): 3 s on 4 vCPUs (Intel Xeon 6975P-C).", "Our DFT code, r²SCAN DFPT Γ-point phonons, permittivity and Born charges with their ground state (4 atoms, 405 k-points, further k-points of its own for the field's response): 23 s on 4 vCPUs (Intel Xeon).", "pydefect, finite-size charge corrections, 20 runs: 2 to 3 s each on 4 vCPUs, summing to 43 s.", "Our DFT code, HSE06 single point of the perfect supercell for the step to the valence-band top (72 atoms, 1 k-point): 15 s on 16 vCPUs (Intel Xeon).", "Our DFT code, HSE06 single point with band edges for the step to the valence-band top (4 atoms, 405 k-points): 10 s on 16 vCPUs (Intel Xeon).", "Its runs, timed or not, include those on the perfect crystal, and the semilocal search for the defect's structures."]}}